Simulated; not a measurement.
{"formula": "BeCN2", "space_group": "I-4m2", "property": "point defect", "of": {"defect": "interstitial Be"}, "method": {"name": "r²SCAN supercell at one k-point, searched from several starting structures in PBEsol, corrected for its size, and set against HSE06's band edges", "program": "VASP 6.6.1, with our DFT code for the band edges and the permittivity, and pydefect 0.10.1 for the correction"}, "notes": ["Charges from +2 to −4 were calculated, in a supercell of 80 atoms whose images lie 9.5 Å apart. There, at one mean-value k-point, away from Γ, VASP relaxed 15 defect structures with PBEsol, and then, with r²SCAN, the best at each charge that the defect held. A relaxation stops, often at its first step in the second functional, once it is predicted to gain under 4 meV more in the first or 8 meV in the second, and that gain is counted. One that runs out of steps may have up to 50 meV left. The size correction (after Kumagai and Oba) uses a static permittivity of 4.4 to 10.4 by axis.", "The remaining notes are on the crystal's structure and ground state.", "The gap in r²SCAN is typically 20 to 30% too narrow, by our tests."], "caution": "Some of these results are doubtful; see the notes after them.", "structure": {"cell": {"a": 2.97, "c": 8.571}, "sites": [["Be", "2a", 0, 0, 0], ["C", "2c", 0, 0.5, 0.25], ["N", "4f", 0, 0.5, 0.1076]], "relaxed_in": "r²SCAN", "starting_structure": "a calculated one from the Alexandria database"}, "values": {"host_band_gap_eV": 5.01, "stable_charges": [2, 0], "further_charges_may_be_stable": true, "transition_levels": [{"charges": "+2/0", "above_valence_band_eV": 1.6, "below_conduction_band_eV": 3.41}], "formation_energy_with_fermi_level_at_valence_band_top_eV": {"+2": -1.27, "+1": 1.23, "0": 1.93}, "formation_energy_with_fermi_level_in_mid_gap_eV": 1.93, "growth_for_these_energies": {"chemical_potentials_from_elements_at_0_K_eV": {"Be": -1.97}, "in_equilibrium_with": ["elemental C", "solid Be₃N₂ from the Materials Project"]}}, "ground_state": {"method": "r²SCAN", "program": "our DFT code", "energy_above_hull_meV_per_atom": 57, "magnetic_order": "none"}, "notes_on_the_results": {"notes": ["Aligned by the mean electrostatic potential, HSE06's valence-band top lies 0.53 eV below r²SCAN's, and its conduction-band bottom 0.35 eV above r²SCAN's, whose gap is 4.12 eV with the supercell's settings. Unless it is said below, a deep level stays put while those edges move, so its depth changes by that edge's shift.", "The level (+2/0) takes more than one electron at once (negative U), and there the charge +1 lies 0.90 eV higher.", "At a charge of +2, it has 4 N at 1.67 Å. At a charge of 0, it has 4 N at 1.65 to 1.69 Å, and 2 C atoms have moved 0.7 Å off their sites. At a charge of −1, with one unpaired electron and 77% of the atoms' spin on two N and two C, it has 4 N at 1.65 to 1.73 Å, and 2 C atoms have moved 0.7 to 0.8 Å off their sites. At a charge of −3, with one unpaired electron and 49% of the atoms' spin on two C and one N, it has 4 N at 1.62 to 1.73 Å, and 4 C atoms have moved 0.7 Å off their sites.", "At a charge of −2 it or the atoms near it can rearrange, but the best such structure that was found misses being stable by 0.07 eV where it comes nearest: it has 4 N at 1.63 to 1.71 Å, and 3 C atoms have moved 0.8 Å off their sites.", "By these energies the crystal can't form from N₂ at 1000 K and 1 bar (−1.03 eV for N), so the growth that needs the least of that gas is taken, whether or not it is the best. From its element at 0 K, whatever else that would form, it costs 1.97 eV less.", "The following capture's numbers are only for information, and aren't settled, since the energy of one of its two charges isn't. At a charge of −1 the defect can capture a hole from the valence-band top, which frees 3.96 eV. The atoms then move, by 6.8 amu^½ Å in mass-weighted distance, and give 0.75 eV to phonons, so the emission peaks at 3.21 eV. Of that relaxation, 0.24 eV is the correction for the cell's size, mostly for the ions' polarisation beyond it. The motion and its forces are only those within the cell. By the forces that set off that motion, the phonons' mean energy is 151 meV, and so the Huang–Rhys factor is 5.0. That makes the band 0.79 eV wide at half its height in the cold, and 0.80 eV at 300 K. The two states' parabolas cross 3.4 eV up, which is the classical barrier to capture without light. Any error in HSE06's gap passes into these energies.", "At a charge of −1 or −3 the defect has more electrons than its kind usually holds. The extra electrons may be trapped on the host's atoms beside it, and no run shows whether they would be lower if trapped far away.", "At a charge of −1, but for the move of the conduction-band bottom to HSE06's, electrons are bound hardly more deeply than in the perfect crystal, if at all, and may lie on the host. So that charge isn't counted. At a charge of −3, but for the move of the conduction-band bottom to HSE06's, electrons are bound hardly more deeply than in the perfect crystal, if at all, and may lie on the host. So that charge isn't counted. Whether a charge more negative than 0 is stable isn't known, since that turns on an energy that this method can't give.", "These numbers aren't settled, and are only for information. With the Fermi level at the valence-band top, the formation energy came out at 5.89 eV at a charge of −1, 10.67 eV at −2, 15.32 eV at −3 and 20.50 eV at −4. Counted from the valence-band top, the runs put the level (0/−1) at 3.96 eV and the level (−1/−3) at 4.71 eV.", "With the Fermi level less than 0.64 eV above the valence-band top its energy is below zero, so it would form until it had pushed the Fermi level back.", "The size correction reaches 1.5 eV, so the energy at a charge of +2 is less sure. Each charge's spin was chosen at a k-point that splits degenerate levels, and in PBEsol unless another came close there, so a higher one may be the true one. Only its likeliest places were calculated, so a lower one may have been missed. Only the nearest neighbours are listed, so longer bonds may be left out. HSE06 often makes so wide a gap too narrow, by a few tenths of an eV or, in the widest, by over 2 eV, so levels may lie further from one edge or both than is given, and one just inside the true gap may be missed. The edges' error also passes into the formation energies of charged states, and of those with a shallow or localised carrier.", "The remaining notes are on the crystal's structure and ground state.", "The crystal lies 57 meV per atom above another structure of this formula, one from our own calculations in space group Cmc2_1."], "on_the_method": {"known_error": "This sort of defect wasn't checked systematically, but donors' levels deeper than 0.1 eV were 0.4 eV from measured ones on average, and anion vacancies' 0.6 eV; formation energies were 0.5 eV off for Schottky and Frenkel pairs, nearly all in halides, and a like calculation of neutral oxygen vacancies was 0.8 eV off."}}, "run_times": {"this_property": ["Our DFT code, r²SCAN single point (4 atoms, 243 k-points): 4 s on 4 vCPUs (AMD EPYC).", "Our DFT code, HSE06 single point with band energies (4 atoms, 147 k-points, bands at 4 k-points): 41 s on 16 vCPUs (AMD EPYC).", "Our DFT code, r²SCAN single point with band energies (4 atoms, 512 k-points, bands at 4 k-points): 4 s on 4 vCPUs (AMD EPYC).", "Our DFT code, r²SCAN DFPT Γ-point phonons, permittivity and Born charges with their ground state (4 atoms, 243 k-points, further k-points of its own for the field's response): 11 s on 4 vCPUs (AMD EPYC).", "pydefect, finite-size charge corrections, 20 runs: 2 to 7 s each on 4 vCPUs, summing to 91 s.", "Its runs, timed or not, include those on the perfect crystal, and any on an element, but not those behind its hull of competing phases."]}}